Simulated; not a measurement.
{"series": "Loss of NiPr2 from MH3(NiPr2) as a radical, in the gas", "what_changes": "the central atom, M", "about": "These values are gathered from the members' own records, and the series may have further members that aren't given here. A pair of members is compared in the methods that have both. The methods disagree on it if two put it in opposite orders, each by more than any stated margin, and it's otherwise too close to tell if one is within that margin. Signs are counted likewise. A percentage is null where the mean size is within the margin. Agreement between methods doesn't show that they're right.", "quantities": [{"quantity": "the reaction's enthalpy at 298 K, in kJ/mol", "methods_and_checks": ["Single points, in Gaussian bases, on PBE0-D3(BJ) structures, with shared vibrational and spin–orbit terms. CCSD(T) is in a triple-zeta basis, with MP2's correction to quadruple zeta. A member may never have been made. The check that follows covers only the members that are marked as within it. On 36 measured main-group bond enthalpies (nearly all to H, halogens or alkyls, and none of them to Ga or In), ωB97M-V is off by a mean of 10 kJ/mol (3.1%), and passes the marks that were set beforehand."], "members": [{"member": "SiH3(NiPr2)", "ωB97M-V": 371.4, "PBE0-D3(BJ)": 347.4, "r²SCAN-D4": 330.0, "ωB97M(2)": 371.8, "CCSD(T)": 366.0}, {"member": "GeH3(NiPr2)", "ωB97M-V": 284.0, "PBE0-D3(BJ)": 272.8, "r²SCAN-D4": 255.7, "ωB97M(2)": 293.5, "CCSD(T)": 291.5}, {"member": "SnH3(NiPr2)", "ωB97M-V": 245.3, "PBE0-D3(BJ)": 231.9, "r²SCAN-D4": 215.3, "ωB97M(2)": 252.4, "CCSD(T)": 251.0}], "agreement": {"margin": 4.0, "all methods": {"on_each_member's_sign": {"agree": 3, "disagree": 0}, "on_each_pair's_order": {"agree": 3, "disagree": 0}}, "PBE0-D3(BJ) against ωB97M-V": {"on_each_member's_sign": {"agree": 3, "disagree": 0}, "on_each_pair's_order": {"agree": 3, "disagree": 0}, "mean_difference": -16.2, "mean_absolute_difference_as_percent_of_the_mean_size": 5.4, "mean_absolute_difference_in_changes_between_members_as_percent_of_their_mean_size": 10.2}, "r²SCAN-D4 against ωB97M-V": {"on_each_member's_sign": {"agree": 3, "disagree": 0}, "on_each_pair's_order": {"agree": 3, "disagree": 0}, "mean_difference": -33.2, "mean_absolute_difference_as_percent_of_the_mean_size": 11.1, "mean_absolute_difference_in_changes_between_members_as_percent_of_their_mean_size": 10.4}, "ωB97M(2) against ωB97M-V": {"on_each_member's_sign": {"agree": 3, "disagree": 0}, "on_each_pair's_order": {"agree": 3, "disagree": 0}, "mean_difference": 5.67, "mean_absolute_difference_as_percent_of_the_mean_size": 1.9, "mean_absolute_difference_in_changes_between_members_as_percent_of_their_mean_size": 7.2}, "CCSD(T) against ωB97M-V": {"on_each_member's_sign": {"agree": 3, "disagree": 0}, "on_each_pair's_order": {"agree": 3, "disagree": 0}, "mean_difference": 2.6, "mean_absolute_difference_as_percent_of_the_mean_size": 2.1, "mean_absolute_difference_in_changes_between_members_as_percent_of_their_mean_size": 10.2}}}, {"quantity": "the length of the bond that breaks, in Å", "methods_and_checks": ["Relaxed in PBE0-D3(BJ), in the DFT code. On 33 measured gas-phase bond lengths, PBE0-D3(BJ) is off by a mean of 0.009 Å (0.5%), and passes the marks that were set beforehand."], "members": [{"member": "SiH3(NiPr2)", "PBE0-D3(BJ)": 1.716}, {"member": "GeH3(NiPr2)", "PBE0-D3(BJ)": 1.83}, {"member": "SnH3(NiPr2)", "PBE0-D3(BJ)": 2.036}]}]}